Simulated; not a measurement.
{"formula": "Ga3Ge", "space_group": "Fm-3m", "property": "electron–phonon coupling and superconductivity", "method": {"name": "An attempt at harmonic phonons and their coupling to the electrons by linear response in r²SCAN, without spin–orbit coupling", "program": "dft", "known_error": "In our tests, several metals that have been made had an imaginary phonon in PBEsol, and of the 48 that didn't, three had one in r²SCAN."}, "caution": "The crystal's structure or ground state is in some doubt; see the notes after the results.", "structure": {"cell": {"a": 6.646}, "sites": [["Ga", "4a", 0, 0, 0], ["Ga", "8c", 0.25, 0.25, 0.25], ["Ge", "4b", 0.5, 0.5, 0.5]], "relaxed_in": "r²SCAN", "starting_structure": "a calculated one from the Alexandria database"}, "values": {"electron_phonon_coupling_lambda": null, "superconducting_temperature_K": null}, "ground_state": {"method": "r²SCAN", "program": "dft", "energy_above_hull_meV_per_atom": 270, "magnetic_order": "none"}, "notes_on_the_results": {"notes": ["No value is given. In r²SCAN it has an imaginary harmonic phonon, of 5.3i meV at q = (0.5, 0.5, 0) in the reciprocal axes of the cell that is given. The crystal may distort, or be held by its atoms' own motion, or the functional may be wrong. In that phonon, Ga has 73% of the atoms' mean square displacement and Ge 27%. Of the mean square motion between Ga and its nearest neighbours (Ga and Ge), nearly all is across the bonds. The run stops at the first phonon past about 2.5i meV, so any that it hadn't reached may be more strongly imaginary.", "The remaining notes are on the crystal's structure and ground state.", "Another structure of this formula, one from the Materials Project in space group Pm-3m, lies 22 meV per atom below the crystal."]}, "run_times": {"this_property": ["r²SCAN single point (4 atoms, 5×5×5 k-mesh): 3 s on 4 vCPUs (Intel Xeon 6975P-C).", "r²SCAN relaxation, 2 runs (4 atoms, 4 steps): 4 s (8×8×8 k-mesh) and 6 s (14×14×14 k-mesh) on 4 vCPUs (Intel Xeon 6975P-C).", "r²SCAN DFPT electron–phonon coupling with its ground state, Boltzmann resistivity and Eliashberg equations, stopped early after an imaginary phonon (4 atoms, 432 k-points, 16-point q-mesh): 2.0 min on 16 vCPUs (AMD EPYC).", "Together these used 33 vCPU-minutes."]}}